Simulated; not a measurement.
{"formula": "Au2Ge3", "space_group": "P6_3/mmc", "property": "plasma frequency and Fermi velocity", "method": {"name": "r²SCAN", "program": "The DFT code and BoltzTraP2 26.3.1", "known_error": "In our tests on 28 metals, its plasma frequencies missed the measured ones by 13% in the median and were mostly too high, most of all in the magnets Fe and FeSn, at 1.7 and 2.6 times the measured."}, "notes": ["BoltzTraP2 interpolated the bands from 1408 irreducible k-points. The sums over the Fermi surface are at 300 K, without spin–orbit coupling. The plasma frequency is Drude's, unscreened. All electrons are taken to have one mean free path λ, which isn't calculated. Correlations that make electrons heavier are left out."], "structure": {"cell": {"a": 4.284, "c": 12.6}, "sites": [["Au", "4f", "1/3", "2/3", 0.139], ["Ge", "2b", 0, 0, 0.25], ["Ge", "4f", "1/3", "2/3", 0.571]], "relaxed_in": "r²SCAN", "starting_structure": "a calculated one from the Alexandria database"}, "values": {"plasma_frequency_eV": 5.84, "rms_fermi_velocity_1e5_m_per_s": 8.45, "resistivity_times_mean_free_path_1e-16_ohm_m2": 12.8, "lowest_plasma_frequency_eV": 5.76, "highest_plasma_frequency_eV": 5.89, "resistivity_times_mean_free_path_along_best_axis_1e-16_ohm_m2": 12.6, "resistivity_times_mean_free_path_along_worst_axis_1e-16_ohm_m2": 13.2}, "ground_state": {"method": "r²SCAN", "program": "dft", "energy_above_hull_meV_per_atom": 162, "magnetic_order": "none"}, "notes_on_the_results": {"notes": ["The plasma frequency is 5.89 eV in the ab plane and 5.76 along c, with a root mean square of 5.84. On their own k-mesh, these sums have 0.37 states per eV and atom at the Fermi level.", "The resistivity times λ is 12.6 × 10⁻¹⁶ Ω m² in the ab plane and 13.2 along c, with a harmonic mean of 12.8."]}, "run_times": {"this_property": ["r²SCAN single point with band energies (10 atoms, 324 k-points, bands at 48 k-points): 18 s on 4 vCPUs (Intel Xeon).", "r²SCAN single point with band energies, 9 runs (10 atoms, 324 k-points): from 10 s (bands at 260 k-points) to 28 s (bands at 320 k-points) on 16 vCPUs, summing to 2.6 min.", "BoltzTraP2, band interpolation and Boltzmann transport, 5 runs (10 atoms, 9 bands): from 7 s (48 irreducible k-points) to 21 s (1,408 irreducible k-points) on 4 vCPUs (AMD EPYC), summing to 60 s.", "Together these used 47 vCPU-minutes."]}}